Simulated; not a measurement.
{"formula": "Y4PtGe8", "space_group": "Pmm2", "property": "plasma frequency and Fermi velocity", "method": {"name": "r²SCAN", "program": "The DFT code and BoltzTraP2 26.3.1", "known_error": "In our tests on 28 metals, its plasma frequencies missed the measured ones by 13% in the median and were mostly too high, most of all in the magnets Fe and FeSn, at 1.7 and 2.6 times the measured."}, "notes": ["BoltzTraP2 interpolated the bands from 2448 irreducible k-points. The sums over the Fermi surface are at 300 K, without spin–orbit coupling. The plasma frequency is Drude's, unscreened. All electrons are taken to have one mean free path λ, which isn't calculated. Correlations that make electrons heavier are left out."], "values": {"plasma_frequency_eV": 4.15, "rms_fermi_velocity_1e5_m_per_s": 6.64, "resistivity_times_mean_free_path_1e-16_ohm_m2": 20.3, "lowest_plasma_frequency_eV": 2.02, "highest_plasma_frequency_eV": 5.01, "resistivity_times_mean_free_path_along_best_axis_1e-16_ohm_m2": 14.4, "resistivity_times_mean_free_path_along_worst_axis_1e-16_ohm_m2": 62.6}, "structure": {"cell": {"a": 3.966, "b": 4.059, "c": 16.876}, "sites": [["Y", "1a", 0, 0, 0], ["Y", "1b", 0, 0.5, 0.4865], ["Y", "1c", 0.5, 0, 0.2093], ["Y", "1d", 0.5, 0.5, 0.7], ["Pt", "1a", 0, 0, 0.7748], ["Ge", "1a", 0, 0, 0.3512], ["Ge", "1a", 0, 0, 0.6309], ["Ge", "1b", 0, 0.5, 0.1547], ["Ge", "1b", 0, 0.5, 0.8657], ["Ge", "1c", 0.5, 0, 0.5398], ["Ge", "1c", 0.5, 0, 0.8665], ["Ge", "1d", 0.5, 0.5, 0.0611], ["Ge", "1d", 0.5, 0.5, 0.3449]], "relaxed_in": "r²SCAN", "starting_structure": "a calculated one from the Alexandria database"}, "ground_state": {"method": "r²SCAN", "program": "dft", "energy_above_hull_meV_per_atom": 61, "magnetic_order": "none"}, "notes_on_the_results": {"notes": ["The plasma frequency is 5.01 eV along a, 4.74 along b and 2.02 along c, with a root mean square of 4.15. On their own k-mesh, these sums have 0.31 states per eV and atom at the Fermi level.", "The resistivity times λ is 14.4 × 10⁻¹⁶ Ω m² along a, 16.1 along b and 62.6 along c, with a harmonic mean of 20.3."]}, "run_times": {"this_property": ["r²SCAN single point with band energies, 10 runs (13 atoms, 160 k-points): from 14 s (bands at 66 k-points) to 83 s (bands at 1,224 k-points) on 16 vCPUs (AMD EPYC), summing to 7.7 min.", "BoltzTraP2, band interpolation and Boltzmann transport, 5 runs (13 atoms): from 4 s (8 bands, 66 irreducible k-points) to 38 s (8 bands, 2,448 irreducible k-points) on 4 vCPUs (AMD EPYC), summing to 59 s.", "Together these used 2.1 vCPU-hours."]}}